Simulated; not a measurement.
{"material": "GaN with Li on 8.33% of the cation sites and Hf on 16.7% of the cation sites, stress-free", "wanted": "its permittivity, stiffness and piezoelectric constants", "series": ["GaN with 4 Li on cation sites and 8 X on cation sites, in a cell of 48 formula units, stress-free: the element X changes", "GaN with n Li on cation sites and 2n Hf on cation sites, in a cell of 48 formula units, stress-free: the number n changes"], "method": "Plane-wave PAW DFT in our DFT code, at 0 K, in a neutral periodic cell of 48 formula units, Ga36Hf8Li4N48, with a smooth cutoff centred at 570 eV (510 in HSE06). Structures were searched with the learned potential PET-MAD, and relaxed on the forces of r²SCAN+rVV10. The cations are in one fixed quasi-random arrangement. The cell's a and c are relaxed, and it keeps its hexagonal shape. Values in r²SCAN, PBEsol, LDA and HSE06 are each relaxed again in that functional, on its own lattice. Gaps are between the last filled and the first empty level on four k-points that include Γ, after a search for lower electronic states. Optical permittivities and Born charges are by perturbation theory, on k-points that our DFT code refines. The ions' harmonic response, the stiffness and the Berry phases are by finite differences on a shifted 2×2×2 k-mesh, and in HSE06 on those four points.", "definitions": "Permittivities are relative and at fixed strain, stiffnesses are at fixed field, and piezoelectric constants are the proper ones. All are those of one domain, with no part from moving walls, hopping defects or a change of phase. Axis 3 is c, from a cation to the anion that it bonds along c, and the tensors are averaged about it. d33f = e33/C33 and e31f = e31 − e33·C13/C33 are a clamped film's, kt² = e33²/(e33² + ε₀·ε33·C33), and the sound speed is the longitudinal one at open circuit. The effective polar frequency is that at which one vibration with all the Born charges' strength would give the ions' part of the permittivity. The shifts are means along axis 3, for a field or a strain along it, and linearity is tested only there. Coordinations are Hoppe's effective ones.", "known_errors": ["Mean errors of r²SCAN+rVV10 against measurements at room temperature, with marks that were set beforehand: undoped wurtzites' stiffness, 5% on 15 values (mark 10%); undoped wurtzites' piezoelectric constants, 17% on 6 values (mark 20%); undoped wurtzites' static permittivity, 8% on 5 values (mark 15%); d33 in wurtzite alloys other than AlScN, 57% on 4 values (mark 30%), which misses; their gain in d33, 37% on 6 changes with doping (mark 50%); wurtzites' optical permittivity, 12% on 11 values (mark 10%) and 37% on 5 changes with doping (mark 50%), which misses.", "For GaN alone, the sizes were off by these amounts: static permittivity +0 to +1% (2 values); stiffness −2 to +5% (5 values); optical permittivity +1% (1 value).", "Most alloys' measured values are films' or resonators', and laboratories differ by up to about half, so that error may not all be the method's. Strained films, GaN's piezoelectric constants and hosts other than AlN, GaN and ZnO weren't checked against measurements.", "Against denser k-meshes, in three alloys, the semilocal permittivities, stiffnesses and e33 moved by 0.2% at most, and the shears' e by under 2%.", "In 8 polar cells VASP, along our DFT code's patterns of shifts, differed on average by 12.6% in the ions' part of ε33, 1.2% in e33 and 0.3% in C33.", "In 12 nitride alloys, the standard deviation between two or three quasi-random arrangements was 0 to 8% in e33, 1 to 12% in d33f and 0 to 5% in ε33."], "phases": {"wurtzite": {"static_permittivity_33": {"r²SCAN+rVV10": 12.32, "r²SCAN": 12.31, "PBEsol": 13.08, "LDA": 12.76, "HSE06": 12.07}, "static_permittivity_11": {"r²SCAN+rVV10": 10.4, "r²SCAN": 10.46, "PBEsol": 11.04, "LDA": 10.71, "HSE06": 10.14}, "optical_permittivity_33": {"r²SCAN+rVV10": 5.84, "r²SCAN": 5.82, "PBEsol": 6.4, "LDA": 6.27, "HSE06": 5.47}, "optical_permittivity_11": {"r²SCAN+rVV10": 5.66, "r²SCAN": 5.63, "PBEsol": 6.17, "LDA": 6.06, "HSE06": 5.3}, "e33_C_per_m2": {"r²SCAN+rVV10": 1.59, "r²SCAN": 1.47, "PBEsol": 1.56, "LDA": 1.69, "HSE06": 1.54}, "e31_C_per_m2": {"r²SCAN+rVV10": -0.43, "r²SCAN": -0.39, "PBEsol": -0.42, "LDA": -0.45, "HSE06": -0.4}, "e15_C_per_m2": {"r²SCAN+rVV10": -0.29, "r²SCAN": -0.26, "PBEsol": -0.28, "LDA": -0.31, "HSE06": -0.26}, "d33_pm_per_V": {"r²SCAN+rVV10": 9.0, "r²SCAN": 8.1, "PBEsol": 9.4, "LDA": 9.8, "HSE06": 8.5}, "d31_pm_per_V": {"r²SCAN+rVV10": -3.3, "r²SCAN": -3.0, "PBEsol": -3.5, "LDA": -3.7, "HSE06": -3.1}, "d15_pm_per_V": {"r²SCAN+rVV10": -3.7, "r²SCAN": -3.3, "PBEsol": -3.9, "LDA": -4.0, "HSE06": -3.2}, "d33f_pm_per_V": {"r²SCAN+rVV10": 6.2, "r²SCAN": 5.69, "PBEsol": 6.45, "LDA": 6.64, "HSE06": 6.02}, "e31f_C_per_m2": {"r²SCAN+rVV10": -1.09, "r²SCAN": -0.97, "PBEsol": -1.07, "LDA": -1.18, "HSE06": -1.02}, "thickness_coupling_kt2_percent": {"r²SCAN+rVV10": 8.3, "r²SCAN": 7.1, "PBEsol": 8.0, "LDA": 9.0, "HSE06": 8.0}, "C33_GPa": {"r²SCAN+rVV10": 257, "r²SCAN": 258, "PBEsol": 242, "LDA": 254, "HSE06": 255}, "C11_GPa": {"r²SCAN+rVV10": 286, "r²SCAN": 284, "PBEsol": 270, "LDA": 286, "HSE06": 288}, "C12_GPa": {"r²SCAN+rVV10": 126, "r²SCAN": 122, "PBEsol": 119, "LDA": 129, "HSE06": 122}, "C13_GPa": {"r²SCAN+rVV10": 106, "r²SCAN": 102, "PBEsol": 101, "LDA": 109, "HSE06": 103}, "C44_GPa": {"r²SCAN+rVV10": 78, "r²SCAN": 78, "PBEsol": 72, "LDA": 75, "HSE06": 81}, "sound_speed_along_c_km_per_s": {"r²SCAN+rVV10": 6.45, "r²SCAN": 6.44, "PBEsol": 6.25, "LDA": 6.36, "HSE06": 6.44}, "gap_eV": {"r²SCAN+rVV10": 1.55, "r²SCAN": 1.55, "PBEsol": 1.14, "LDA": 1.3, "HSE06": 2.36}, "lattice_constants_A": {"r²SCAN+rVV10": [3.257, 5.179], "r²SCAN": [3.264, 5.196], "PBEsol": [3.26, 5.187], "LDA": [3.23, 5.138], "HSE06": [3.267, 5.188]}, "what_explains_them_in_r²SCAN+rVV10": {"c_over_a": 1.59, "mean_u": 0.3821, "least_and_most_buckling_of_a_column_A": [0.49, 0.72], "volume_per_cation_site_A3": 23.79, "density_g_per_cm3": 6.745, "by_element": {"Ga": {"coordination": 3.9, "bond_A": 1.95, "bader_charge_e": 1.65, "born_charge_11_33_e": [2.7, 2.82], "shift_against_N_pm_per_MV_per_cm": 0.26, "shift_against_N_pm_per_percent_of_strain": 0.8}, "Hf": {"coordination": 4.0, "bond_A": 2.041, "bader_charge_e": 2.33, "born_charge_11_33_e": [3.56, 4.03], "shift_against_N_pm_per_MV_per_cm": 0.4, "shift_against_N_pm_per_percent_of_strain": 2.64}, "Li": {"coordination": 3.9, "bond_A": 2.065, "bader_charge_e": 0.88, "born_charge_11_33_e": [0.95, 1.05], "shift_against_N_pm_per_MV_per_cm": 0.37, "shift_against_N_pm_per_percent_of_strain": 1.17}, "N": {"coordination": 3.9, "bond_A": 1.972, "bader_charge_e": -1.7, "born_charge_11_33_e": [-2.69, -2.87]}}, "largest_shear_stress_that_the_held_shape_leaves_GPa": 0.5, "effective_polar_frequency_11_33_per_cm": [526, 479], "ions'_part_of_the_permittivity_33": {"linear": 6.47, "between fields of ±1 MV/cm": 6.48}, "with_the_ions_clamped": {"e33_C_per_m2": -0.83, "C33_GPa": 405}, "ions'_part_of_e33_C_per_m2": {"linear": 2.43, "between strains of ±0.5%": 2.43}}}}, "changes": {"from": "GaN, stress-free", "the wurtzite phase's static permittivity along c": {"r²SCAN+rVV10": 1.78, "r²SCAN": 1.68, "PBEsol": 1.89, "LDA": 2.06, "HSE06": 1.79, "methods_agree_on_the_sign": "yes"}, "the wurtzite phase's e33, in C/m²": {"r²SCAN+rVV10": 0.8, "r²SCAN": 0.74, "PBEsol": 0.81, "LDA": 0.88, "HSE06": 0.77, "methods_agree_on_the_sign": "yes"}, "the wurtzite phase's d33 with its plane clamped, in pm/V": {"r²SCAN+rVV10": 4.24, "r²SCAN": 3.87, "PBEsol": 4.49, "LDA": 4.66, "HSE06": 4.1, "methods_agree_on_the_sign": "yes"}, "the wurtzite phase's thickness coupling kt², in %": {"r²SCAN+rVV10": 6.7, "r²SCAN": 5.7, "PBEsol": 6.5, "LDA": 7.3, "HSE06": 6.4, "methods_agree_on_the_sign": "yes"}, "the wurtzite phase's C33, in GPa": {"r²SCAN+rVV10": -147, "r²SCAN": -141, "PBEsol": -140, "LDA": -155, "HSE06": -146, "methods_agree_on_the_sign": "yes"}}, "r²SCAN+rVV10_structure_of_the_wurtzite_phase": {"cell_A": [[9.77, 0.0, 0.0], [0.0, 11.282, 0.0], [0.0, 0.0, 10.359]], "fractional_positions": {"Ga": "0.9986 0.0024 0.0036; 0.1613 0.2530 0.0003; 0.0011 0.1620 0.2534; 0.1638 0.4139 0.2468; 0.9940 0.0005 0.5015; 0.1586 0.2536 0.5085; 0.0026 0.1685 0.7497; 0.1624 0.4149 0.7485; 0.0005 0.4967 0.9955; 0.0024 0.6732 0.2512; 0.1605 0.9111 0.2520; 0.9959 0.5029 0.5042; 0.1636 0.7492 0.5107; 0.9957 0.6672 0.7456; 0.1626 0.9171 0.7420; 0.3287 0.1732 0.2548; 0.5017 0.4180 0.2524; 0.5049 0.2507 0.5063; 0.3293 0.5033 0.0145; 0.5008 0.7383 0.0092; 0.5057 0.9066 0.2532; 0.5063 0.7462 0.5027; 0.4990 0.9087 0.7419; 0.8401 0.2501 0.0001; 0.6686 0.1623 0.2582; 0.6728 0.9975 0.5039; 0.8349 0.2488 0.5055; 0.6721 0.1652 0.7434; 0.8363 0.4167 0.7506; 0.6691 0.5070 0.0005; 0.8334 0.7422 0.0088; 0.8365 0.9092 0.2530; 0.6729 0.5088 0.5008; 0.8298 0.7472 0.4977; 0.6692 0.6745 0.7487; 0.8397 0.9133 0.7453", "Hf": "0.1659 0.7445 0.9887; 0.3319 0.9998 0.0045; 0.5023 0.2539 0.9991; 0.3329 0.0005 0.4956; 0.4962 0.4243 0.7408; 0.3278 0.5064 0.4776; 0.6735 0.9914 0.9966; 0.8335 0.4188 0.2481", "Li": "0.3283 0.1677 0.7452; 0.3375 0.6763 0.2466; 0.3332 0.6698 0.7418; 0.6616 0.6724 0.2503", "N": "0.9991 0.0008 0.1912; 0.1611 0.2481 0.1903; 0.9978 0.1656 0.4410; 0.1490 0.4135 0.4347; 0.9981 0.0044 0.6896; 0.1561 0.2543 0.6910; 0.9996 0.1662 0.9409; 0.1674 0.4166 0.9409; 0.0065 0.5049 0.1844; 0.1582 0.7561 0.1821; 0.0000 0.6657 0.4412; 0.1551 0.9150 0.4407; 0.9974 0.5009 0.6916; 0.1537 0.7546 0.6977; 0.9895 0.6568 0.9355; 0.1596 0.9236 0.9353; 0.3307 0.0041 0.2060; 0.5026 0.2457 0.1978; 0.3319 0.1802 0.4438; 0.5123 0.4153 0.4447; 0.3330 0.9909 0.6884; 0.5122 0.2510 0.6943; 0.3288 0.1710 0.9519; 0.4984 0.4258 0.9410; 0.3325 0.4865 0.2017; 0.5014 0.7590 0.1848; 0.3311 0.6812 0.4488; 0.5107 0.9170 0.4414; 0.3199 0.4916 0.6724; 0.5105 0.7510 0.6884; 0.3398 0.6581 0.9455; 0.4994 0.9122 0.9337; 0.6707 0.0013 0.1937; 0.8339 0.2424 0.1902; 0.6691 0.1651 0.4455; 0.8323 0.4153 0.4461; 0.6707 0.9991 0.6952; 0.8349 0.2508 0.6930; 0.6763 0.1659 0.9382; 0.8325 0.4139 0.9426; 0.6613 0.4894 0.1832; 0.8413 0.7517 0.1906; 0.6688 0.6663 0.4444; 0.8339 0.9159 0.4413; 0.6772 0.5056 0.6916; 0.8350 0.7518 0.6880; 0.6701 0.6674 0.9385; 0.8462 0.9084 0.9366"}}, "run_times": ["one phase's search with PET-MAD, and its r²SCAN+rVV10 relaxations in our DFT code, 2 runs (96 atoms): 189 to 224 s each on 8 vCPUs (AMD EPYC).", "r²SCAN+rVV10 relaxations and responses to fields and strains, for 1 phase, in our DFT code (96 atoms): 143 s on one H100.", "the phases relaxed again in r²SCAN, in our DFT code, with steps from PET-MAD (96 atoms): 47 s on 8 vCPUs (AMD EPYC).", "r²SCAN relaxations and responses to fields and strains, for 1 phase, in our DFT code (96 atoms): 102 s on one H100.", "the phases relaxed again in PBEsol, in our DFT code, with steps from PET-MAD (96 atoms): 103 s on 8 vCPUs (Intel Xeon).", "PBEsol relaxations and responses to fields and strains, for 1 phase, in our DFT code (96 atoms): 85 s on one H100.", "the phases relaxed again in LDA, in our DFT code, with steps from PET-MAD (96 atoms): 127 s on 8 vCPUs (Intel Xeon).", "LDA relaxations and responses to fields and strains, for 1 phase, in our DFT code (96 atoms): 77 s on one H100.", "HSE06 relaxations and responses to fields and strains, for 1 phase, in our DFT code (96 atoms): 255 s on one H100."]}